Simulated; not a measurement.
{"formula": "Ta2WFe", "space_group": "Fm-3m", "property": "Bader charges", "method": {"name": "r²SCAN, with Bader's analysis of the density", "program": "our DFT code", "known_error": "In our tests on over 100 crystals, our DFT code's and VASP's mean charges of an element differed by 0.01 e in the median, and by about 0.3 e at most, in perchlorates, where our DFT code's match a calculation with all the electrons."}, "notes": ["A Bader charge is not an oxidation state: in a salt it's usually smaller, and in an alloy it also counts how the atoms share the space.", "Our own script averages the atoms' charges, and gives any maximum of the density on a bond between two like atoms of a non-metal or metalloid to those atoms.", "Electrons between the atoms, as in an electride, count as an atom's unless the density has a maximum there.", "The values leave out spin–orbit coupling.", "The remaining notes are on the crystal's structure and ground state.", "r²SCAN puts the magnetic metals Cr, Fe and Co too low in energy beside many of their compounds, so one that has been made can seem unstable, most of all where that element is among its competing phases.", "r²SCAN can give a metal moments that are too large, or that the real one lacks, and can choose the wrong order."], "caution": "The crystal's structure or ground state is in some doubt; see the notes after the results.", "values": {"mean_charges_e": {"Ta": 0.78, "W": -1.05, "Fe": -0.51}, "mean_basin_volumes_Å3": {"Ta": 14.7, "W": 19.5, "Fe": 13.7}}, "structure": {"cell": {"a": 6.302}, "sites": [["Ta", "8c", 0.25, 0.25, 0.25], ["W", "4a", 0, 0, 0], ["Fe", "4b", 0.5, 0.5, 0.5]], "relaxed_in": "r²SCAN", "starting_structure": "a calculated one from the Alexandria database"}, "ground_state": {"method": "r²SCAN", "program": "our DFT code", "energy_above_hull_meV_per_atom": 87, "magnetic_order": "antiferromagnetic", "kind_of_order_is_decided_in_this_method": false}, "notes_on_the_results": {"notes": ["The remaining notes are on the crystal's structure and ground state.", "The magnetic order is undecided, since the lowest states are too close to rank with confidence."]}, "run_times": {"this_property": ["Our DFT code, r²SCAN single point with Bader charges (8 atoms, 1,728 k-points, spin-polarised): 56 s on 16 vCPUs (Intel Xeon)."]}}